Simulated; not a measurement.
{"formula": "MgNiPdF6", "space_group": "P4_2nm", "property": "lattice thermal conductivity", "of": {"temperature_K": 300}, "method": {"name": "the phonons' Boltzmann equation with three-phonon, four-phonon and isotope scattering but none by spins, and wave-like tunnelling between branches, on forces from r²SCAN+U", "program": "The DFT code, phono3py 4.13 and FourPhonon 1.3, with our own scripts for the force constants", "known_error": "In our test of r²SCAN near 300 K on 44 crystals that are bonded in three dimensions, it lay typically 13% above single crystals' measured values and 50% above polycrystals', and one in ten was off by a factor of 2. None of those was a metal or a magnet, or held hydrogen."}, "notes": ["Ni and Pd are ordered here on sites with like surroundings, over which a real sample may mix them at random. The conductivity is the ordered model's. Scattering by disorder is left out, so the disordered alloy's may be several times lower, above all where it mixes unlike masses.", "The conductivity is a mean over directions, for the perfect lattice as it is at 0 K, whether or not that survives to this temperature.", "The force constants were fitted to the forces in 78 randomly displaced supercells, with Born charges found by perturbation theory with PBEsol+U, on the crystal as relaxed in that, with a U of 6.2 eV on Ni and 3.5 eV on Pd.", "The forces are those of the antiferromagnetic state that was calculated, at 0 K. Heat that the spins carry is left out, and so is their scattering of phonons. That scattering would lower the lattice's part, above all where the spins are disordered. In our test at 300 K, MnF₂, MnO and MnTe, and NiO and Fe₂O₃ with a U, came out at 0.7 to 1.4 times their measured conductivities, but Cr₂O₃ at 3.4 times.", "The strongest bonds set the cubic forces' share, which says little of a loosely held atom.", "The carriers' medians are weighted by the heat that each mode carries, and that of the free path needn't be the product of the other two. These medians follow whichever modes still carry the heat, so more scattering can raise them.", "Branches are counted from the lowest at each wavevector.", "The phonons' mesh has 405 wavevectors, and a listed mode's share of the heat is that of all its equivalent wavevectors together. The modes nearest Γ also stand for the longer waves that the mesh misses, so their shares, and those of the lowest frequencies, depend on the mesh.", "Tunnelling between branches is in the conductivity, and is left out of the shares of the heat and of the medians.", "An element's sites are numbered in the order in which the structure lists them.", "The heat capacity and the diffusivity too are the vibrations' alone.", "Wavevectors q are in the reciprocal axes of the conventional cell.", "The remaining notes are on the crystal's structure and ground state.", "r²SCAN+U can choose the wrong magnetic order, or give one to a crystal that really has none."], "caution": "The crystal's structure or ground state is in some doubt; see the notes after the results.", "structure": {"cell": {"a": 4.777, "c": 9.474}, "sites": [["Mg", "2a", 0, 0, 0], ["Ni", "2a", 0, 0, 0.3347], ["Pd", "2a", 0, 0, 0.6672], ["F", "4c", 0.1824, 0.1824, 0.1665], ["F", "4c", 0.2031, 0.2031, 0.8461], ["F", "4c", 0.2052, 0.2052, 0.4895]], "relaxed_in": "r²SCAN+U (U = 2.4 eV on Ni)", "starting_structure": "a calculated one from the Alexandria database"}, "values": {"conductivity_W_per_m_K": 7.9, "conductivity_by_axis_W_per_m_K": {"a": 7.5, "b": 7.5, "c": 8.8}, "isotopically_pure_conductivity_W_per_m_K": 8.0, "conductivity_in_100_nm_grains_W_per_m_K": 5.7, "conductivity_by_axis_within_one_100_nm_grain_W_per_m_K": {"a": 5.5, "b": 5.5, "c": 6.0}, "frequency_below_which_heat_is_carried_in_100_nm_grains_cm-1": {"50%": 83, "90%": 191}, "percent_of_heat_by_the_lowest_three_branches_in_100_nm_grains": 55, "lattice_thermal_diffusivity_mm2_per_s": 2.7, "isochoric_heat_capacity_MJ_per_m3_K": 2.91, "heat_carriers": {"median_free_path_nm": 28, "median_speed_km_per_s": 2.6, "median_lifetime_ps": 9.7, "percent_of_heat_capacity_that_carries_half_the_heat": 1.5}, "frequency_below_which_heat_is_carried_cm-1": {"50%": 70, "90%": 167}, "percent_of_heat_by_frequency_cm-1": {"0 to 25": 7, "25 to 50": 27, "50 to 75": 19, "75 to 100": 21, "100 to 125": 9, "125 to 150": 4, "150 to 175": 3, "175 to 200": 3, "200 to 225": 2, "over 225": 5}, "percent_of_heat_by_branch": {"1": 30, "2": 20, "3": 14, "4": 7, "5": 4, "6": 6, "7 to 54": 20}, "modes_that_carry_the_most_heat": [{"branch": 1, "at": "q = (1/9, 0, 1/5)", "equivalent_wavevectors": 8, "frequency_cm-1": 30, "speed_km_per_s": 2.8, "lifetime_ps": 54, "percent_of_heat": 3.4}, {"branch": 3, "at": "q = (1/9, 0, 1/5)", "equivalent_wavevectors": 8, "frequency_cm-1": 59, "speed_km_per_s": 5.4, "lifetime_ps": 14, "percent_of_heat": 3.3}, {"branch": 3, "at": "q = (0, 0, 1/5)", "equivalent_wavevectors": 2, "frequency_cm-1": 45, "speed_km_per_s": 6.3, "lifetime_ps": 35, "percent_of_heat": 3.0}, {"branch": 1, "at": "q = (1/9, 0, 0)", "equivalent_wavevectors": 4, "frequency_cm-1": 20, "speed_km_per_s": 2.6, "lifetime_ps": 86, "percent_of_heat": 2.9}, {"branch": 2, "at": "q = (1/9, 1/9, 1/5)", "equivalent_wavevectors": 8, "frequency_cm-1": 44, "speed_km_per_s": 3.5, "lifetime_ps": 27, "percent_of_heat": 2.4}, {"branch": 3, "at": "q = (1/9, 0, 0)", "equivalent_wavevectors": 4, "frequency_cm-1": 40, "speed_km_per_s": 4.9, "lifetime_ps": 19, "percent_of_heat": 2.3}, {"branch": 1, "at": "q = (2/9, 1/9, 1/5)", "equivalent_wavevectors": 16, "frequency_cm-1": 45, "speed_km_per_s": 3.2, "lifetime_ps": 17, "percent_of_heat": 2.1}, {"branch": 1, "at": "q = (2/9, 1/9, 0)", "equivalent_wavevectors": 8, "frequency_cm-1": 45, "speed_km_per_s": 4.8, "lifetime_ps": 14, "percent_of_heat": 1.9}], "heat_capacity_weighted_anharmonic_linewidth_percent_of_frequency": 1.6, "cubic_forces_at_classical_thermal_displacements_percent_of_harmonic": 22, "four_phonon_percent_of_heat_carrying_phonons_scattering": 9, "tunnelling_percent_of_conductivity": 5}, "ground_state": {"method": "r²SCAN+U", "program": "dft", "energy_above_hull_meV_per_atom": 20, "magnetic_order": "antiferromagnetic"}, "notes_on_the_results": {"notes": ["The conductivity would be 11% higher without four-phonon scattering, and 1% lower in the relaxation-time approximation.", "Our own correction for the longest sound waves, which phono3py's mesh samples poorly, gives 11% of the conductivity.", "The grains' walls are taken to scatter every phonon. The conductivity in grains includes 0.44 W/(m K) of tunnelling, which was calculated again with the walls' scattering added to the modes' widths. The values by axis within one grain include tunnelling.", "Tunnelling isn't calculated again for the mean values without four-phonon scattering and with one isotope of each element, but is held at 0.43 W/(m K).", "By the fitted force constants, the lowest optical mode at Γ is 52 cm⁻¹, moving the atoms mostly perpendicular to c, with 100% of its kinetic energy on F (34% on F3 and 33% on F1); and the lowest mode of the waves that double the cell, at Z, is 44 cm⁻¹, moving the atoms mostly perpendicular to c, with 38% of its kinetic energy on F (14% on F2 and 14% on F3), 36% on Pd and 19% on Ni. A mode can be low because its atoms are heavy, so these shares needn't show which atom is held most loosely.", "A separate calculation of its harmonic spectrum, by frozen waves, found no imaginary mode at its own wavevectors.", "The remaining notes are on the crystal's structure and ground state.", "The crystal has moments on Pd, which has no U, and in our tests on such compounds the gap in r²SCAN+U was typically a third of HSE06's."]}, "run_times": {"this_property": ["Drawing of randomly displaced supercells: 2 s on 4 vCPUs (AMD EPYC).", "r²SCAN+U single point, 82 runs (spin-polarised): from 16 s (54 atoms, 2×2×2 k-mesh) to 1.7 min (90 atoms, 2×2×2 k-mesh) on 16 vCPUs, summing to 58 min.", "PBEsol+U single point, 2 runs (18 atoms, spin-polarised): 32 s (75 k-points) and 72 s (192 k-points) on 4 vCPUs (Intel Xeon).", "PBEsol+U relaxation (18 atoms, 75 k-points, spin-polarised, 5 steps): 15 s on 16 vCPUs (Intel Xeon).", "PBEsol+U single point with band energies, 6 runs (18 atoms, 192 k-points, spin-polarised): from 18 s to 32 s (both of those: bands at 17 k-points) on 16 vCPUs, summing to 2.5 min.", "PBEsol+U DFPT permittivity and Born charges with their ground state (18 atoms, 64 k-points, further k-points of its own for the field's response, spin-polarised): 51 s on 16 vCPUs (Intel Xeon).", "phono3py and FourPhonon, phonon Boltzmann transport with three-phonon scattering and randomly sampled four-phonon processes, after a fit of force constants to given forces (18 atoms, 405 three-phonon q-points): 2.9 min on 16 vCPUs (Intel Xeon).", "Together these used 17 vCPU-hours."]}}